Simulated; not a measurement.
{"formula": "C10H8O5", "space_group": "P-1", "property": "refractive index and optical absorption", "method": {"name": "r²SCAN+rVV10 by independent particles, moved to HSE06's gap, without excitons, local fields, phonons or spin–orbit coupling", "program": "dft", "known_error": "In our tests on three crystals of molecules or rare-gas atoms the refractive index was 6 to 9% too high, partly because their relaxed cells are denser than the measured ones."}, "notes": ["Local fields, which are strong in a molecule or a molecular ion, would lower the index most along its bonds, and can halve the birefringence, though they hardly changed a carbonate's.", "The onsets rest on HSE06's gap, which is too narrow in such crystals, and leave out excitons, which lower a real edge and so take back much of that error, or reverse it. In our two tests, that gap lay 0.3 and 0.4 eV above the measured edge of absorption.", "Coordinates of k are in the reciprocal axes of the conventional cell.", "The remaining notes are on the crystal's structure and ground state.", "In a crystal of molecules, the gap in r²SCAN+rVV10 was typically 35 to 45% narrower than by G₀W₀ in our tests."], "values": {"refractive_index_at_long_wavelengths": 1.78, "electronic_permittivity": 3.17, "refractive_index_at_589_nm": 1.84, "refractive_index_at_589_nm_by_polarisation": {"at 26° from a": 1.49, "nearly perpendicular to the ac plane": 1.89, "at 21° from c": 2.1}, "birefringence_at_long_wavelengths": 0.535, "birefringence_at_589_nm": 0.607, "abbe_number": 17, "onset_of_direct_absorption_at_1_per_μm_eV": 4.0, "onset_above_band_gap_eV": 0.0, "onset_of_direct_absorption_at_10_per_μm_eV": 4.06, "direct_absorption_at_589_nm_per_μm": 0, "efficiency_of_an_ideal_solar_cell_0.5_μm_thick_by_direct_absorption_percent": 0.0}, "structure": {"cell": {"a": 3.579, "b": 9.751, "c": 13.231, "alpha": 92.53, "beta": 95.18, "gamma": 104.15}, "sites": [["C", "2i", -0.0054, 0.0989, 0.3301], ["C", "2i", 0.0362, 0.2298, 0.3834], ["C", "2i", 0.0658, 0.9518, 0.1793], ["C", "2i", 0.0783, 0.7634, 0.5171], ["C", "2i", 0.1095, 0.0929, 0.2325], ["C", "2i", 0.1781, 0.7571, 0.4328], ["C", "2i", 0.1948, 0.3544, 0.3373], ["C", "2i", 0.267, 0.2167, 0.1869], ["C", "2i", 0.3098, 0.3474, 0.2396], ["C", "2i", 0.5071, 0.5218, 0.8077], ["H", "2i", 0.0434, 0.372, 0.9397], ["H", "2i", 0.1235, 0.9986, 0.6349], ["H", "2i", 0.1992, 0.8543, 0.0653], ["H", "2i", 0.2449, 0.6478, 0.9769], ["H", "2i", 0.2321, 0.4562, 0.3783], ["H", "2i", 0.2651, 0.7508, 0.3582], ["H", "2i", 0.3539, 0.211, 0.1111], ["H", "2i", 0.369, 0.3188, 0.7864], ["O", "2i", 0.1569, 0.6978, 0.0318], ["O", "2i", 0.1073, 0.1571, 0.785], ["O", "2i", 0.23, 0.955, 0.0948], ["O", "2i", 0.3508, 0.5225, 0.8867], ["O", "2i", 0.5193, 0.4047, 0.7568]], "relaxed_in": "r²SCAN+rVV10", "starting_structure": "a measured one from the Crystallography Open Database"}, "ground_state": {"method": "r²SCAN+rVV10", "program": "dft", "energy_above_hull_meV_per_atom": 240, "magnetic_order": "none"}, "notes_on_the_results": {"notes": ["Every transition is moved up by 0.80 eV, which makes the least direct gap 4.00 eV, as in HSE06. That is also its band gap.", "The transition across r²SCAN+rVV10's least direct gap, at the zone-boundary point k = (0, 0.5, 0), is weak: its Kane energy 2|p|²/m is 0.33 eV, as a mean over polarisations. That is summed over the 2 transitions within about 0.03 eV of the lowest. The first transition at that point whose mean Kane energy is 1 eV or more lies 0.54 eV higher. But absorption is strong just above that gap, so the transition across the least direct gap doesn't describe the edge.", "Some polarisation reaches 1 per μm at 4.00 eV, and at 4.46 eV all of them do, a spread of 0.46 eV. The first polarisation lies nearly perpendicular to the ac plane and the last at 11° from a, 82° apart.", "Up to 11 eV, the mean ε₂, smoothed by 0.1 eV, has peaks of 5.3 at 4.6 eV, 5.3 at 5.7 eV and 3.5 at 8.0 eV.", "The remaining notes are on the crystal's structure and ground state.", "Its volume ends 6% smaller than in the measured structure from which it began. The calculation leaves out thermal and zero-point expansion."]}, "run_times": {"this_property": ["HSE06 single point with band energies (46 atoms, 12 k-points, bands at 4 k-points): 19 s on 16 vCPUs (AMD EPYC).", "r²SCAN+rVV10 single point with independent-particle optics (46 atoms, 48 k-points, 188 bands, k·p interpolation between the k-points): 36 s on 16 vCPUs (AMD EPYC).", "r²SCAN+rVV10 single point with independent-particle optics (46 atoms, 48 k-points, 1 k-point for the optics, 64 empty bands): 23 s on 16 vCPUs (AMD EPYC).", "Together these used 21 vCPU-minutes."]}}